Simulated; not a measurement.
{"formula": "Ba2Pd4ZnIn3", "space_group": "P-4m2", "property": "optical response and colour of a metal", "method": {"name": "r²SCAN", "program": "dft", "known_error": "In our tests on 21 metals, its reflectance near 633 nm missed the measured one by 4 percentage points in the median, but by 19 to 28 in copper, TiN and AuAl₂, and in an earlier test by 38 in VN."}, "notes": ["The spectrum is that of independent particles, without local fields or spin–orbit coupling. The free electrons' damping isn't calculated, but taken as 0.1 eV. The transitions between bands are smeared by 0.1 eV, and their lifetimes, which would smooth peaks and dips, are left out.", "A reflectance is a flat surface's at normal incidence, and the colour is that of its mirror reflection in daylight. They and ε are means over polarisations. The film is free-standing and has that mean ε, and the sunlight is AM1.5G. The sphere is far smaller than the wavelength, and a value for a range is a mean over photon energy.", "The lowest plasmon is taken as the first energy at which ε₁ rises through zero with an ε₂ under 2, or under 5 if that zero is sharp. The strongest peak of energy loss can lie far higher. Over 8 eV ε₁ often grazes zero, so the plasmon can be many eV wide, and another zero could have counted. Its energy hasn't been tested against measurement."], "values": {"unscreened_plasma_energy_of_free_electrons_eV": 4.36, "least_unscreened_plasma_energy_over_polarisations_eV": 3.32, "polarisation_of_plasmon_and_onset": "across c", "lowest_plasmon_eV": 10.1, "interband_onset_eV": null, "reflectance_percent": {"450 nm": 44, "550 nm": 62, "633 nm": 69, "650 nm": 68}, "permittivity_at_633_nm": {"ε1": -11, "ε2": 12}, "interband_ε2": {"0.5 eV": 56, "0.75 eV": 37, "1 eV": 36, "1.25 eV": 26, "1.5 eV": 19, "2 eV": 10, "3 eV": 6.7, "5 eV": 3.8}, "plasmonic_quality_−ε1/ε2_at_633_nm": 0.94, "colour_CIELAB": {"L*": 83, "a*": 1, "b*": 16, "C*": 16}, "sunlight_absorbed_by_an_opaque_piece_percent": 35, "daylight_through_a_10_nm_film_percent": 43, "width_of_hyperbolic_range_eV": 0.0, "absorption_of_a_small_sphere_in_water_um2_per_um3": {"400 to 700 nm": 32, "700 to 1350 nm": 5.1}, "mean_interband_ε2_from_800_to_2500_nm": 33}, "structure": {"cell": {"a": 4.798, "c": 10.417}, "sites": [["Ba", "2g", 0, 0.5, 0.2449], ["Pd", "1a", 0, 0, 0], ["Pd", "1b", 0.5, 0.5, 0], ["Pd", "2g", 0, 0.5, 0.6159], ["Zn", "1c", 0.5, 0.5, 0.5], ["In", "1d", 0, 0, 0.5], ["In", "2g", 0, 0.5, 0.8789]], "relaxed_in": "r²SCAN", "starting_structure": "a calculated one from the Alexandria database"}, "ground_state": {"method": "r²SCAN", "program": "dft", "energy_above_hull_meV_per_atom": 50, "magnetic_order": "none"}, "notes_on_the_results": {"notes": ["The free electrons' plasma energy is 4.36 eV (4.8 across c and 3.3 along c). The plasmon is given for light polarised across c, where the crystal conducts best. That polarisation's ε₁ first rises through zero at 5.50 eV, but with an ε₂ of 3.1 that is too damped to count as a plasmon. With such a loss a zero counts only if its width is under a fifth of its energy, and this one's width is 3.90 eV. The lowest zero that is sharp, or has little loss, is the plasmon at 10.10 eV.", "For light polarised across c, the ε₂ of the transitions between bands is already over 1 at 0.3 eV, the lowest energy that is looked at, so no onset is given. A clear window, in which it stays under 1 just above the plasmon, is looked for only where the plasmon lies under 5 eV.", "The absorption of a small sphere of it in water has no strong, clear peak between 0.5 and 5 eV, but rises to 93 μm² per μm³ by 5 eV. The sphere's plasmon needs ε₁ near −3.5 and a small ε₂.", "From 5.50 eV to 5.76 eV, ε₁ is negative for one polarisation and positive for another, and that is the widest of several such stretches. But to count as hyperbolic it has to be larger in size than ε₂ in both, and no such range is 0.05 eV wide. Within that stretch it comes nearest at 5.65 eV, where ε is 0.15 + 3.2i across c and −0.16 + 3.3i along c."]}, "run_times": {"this_property": ["r²SCAN single point with independent-particle optics (10 atoms, 294 k-points, 147-point k-mesh for the optics, 172 bands, k·p interpolation between the k-points): 2.1 min on 4 vCPUs (AMD EPYC)."]}}